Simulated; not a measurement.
{"formula": "Mg4Zr", "space_group": "I4/mmm", "property": "relaxed structure and formation energy", "method": {"name": "r²SCAN", "program": "dft", "known_error": "On alloys and other crystals with few anions or none in our tests, it missed measured formation enthalpies by 0.05 eV per atom and volumes by 1.5% on average. Its competing phases and elements may have used any of our builds. Put on one zero, their energies agreed within 0.13 meV per atom in nine of ten, but about one magnetic run in fifty ended in another state."}, "notes": ["A learned potential took the relaxation's first steps, and DFT finished it. No distortion of lower symmetry was looked for, except any that an order of spins or orbitals brings, so the crystal may be unstable against one.", "The hull is built from a list of measured and predicted phases of these elements, in the same method. Most of those were relaxed by a learned potential and then loosely by DFT, which in a few left the potential's cell as it was.", "In our tests the cohesive energies of 22 transition metals missed by 0.4 eV per atom on average, and a compound carries its elements' errors in proportion.", "The states at the Fermi level are averaged over about 0.1 eV.", "A label such as Mg1 counts that element's sites, in the structure's order.", "The formation energy is relative to hcp Mg and ω-Zr (lower in r²SCAN than its usual form).", "Our list of phases has no other structure of this formula, so none was compared."], "values": {"formation_energy_eV_per_atom": 0.006, "energy_above_hull_meV_per_atom": 16, "cohesive_energy_eV_per_atom": 2.5, "band_gap_eV": 0.0, "states_at_fermi_level_per_eV_per_atom": 0.48, "unenhanced_sommerfeld_coefficient_mJ_per_K2_per_mol_of_atoms": 1.14, "density_g_per_cm3": 2.81, "volume_Å3_per_atom": 22.29, "magnetic_order": "none", "dimensions_of_bonding": 3, "is_polar": false, "nearest_neighbours_Å": {"Mg–Mg": 3.12, "Mg–Zr": 3.16}, "neighbours": {"Mg1": "12 Mg (4 at 3.12, 4 at 3.13 and 4 at 3.20 Å) [cuboctahedron]", "Mg2": "8 Mg (4 at 3.13 and 4 at 3.20 Å) and 4 Zr at 3.16 Å [cuboctahedron]", "Zr": "8 Mg at 3.16 Å and 4 Zr at 3.20 Å [cuboctahedron]"}, "lowest_mixture_of_other_formulas": [{"formula": "Mg", "share_of_atoms": 0.6}, {"formula": "MgZr", "space_group": "P4/nmm", "share_of_atoms": 0.4, "formation_energy_eV_per_atom": -0.023, "structure_is_from": "OQMD"}], "energy_above_that_mixture_meV_per_atom": 16}, "structure": {"cell": {"a": 3.198, "c": 21.797}, "sites": [["Mg", "4e", 0, 0, 0.2008], ["Mg", "4e", 0, 0, 0.3987], ["Zr", "2a", 0, 0, 0]], "relaxed_in": "r²SCAN", "before_relaxation": {"source": "a calculated one from the Alexandria database", "space_group": "I4/mmm", "cell": {"a": 3.208, "c": 21.761}, "sites": [["Mg", "4e", 0, 0, 0.2003], ["Mg", "4e", 0, 0, 0.3996], ["Zr", "2a", 0, 0, 0]]}}, "notes_on_the_results": {"notes": ["Weak moments appear on a coarse mesh of k-points, but not on the finest."]}, "run_times": {"relaxation_and_ground_state": ["The learned potential PET-MAD, first guess at the structure, which DFT may not use (5 atoms): 11 s on 4 vCPUs (AMD EPYC).", "r²SCAN single point, 12 runs: from 6 s (5 atoms, 288 k-points, light settings) to 23 s (5 atoms, 1,024 k-points, spin-polarised) on 4 vCPUs (AMD EPYC), summing to 2.1 min.", "r²SCAN single point, 4 runs (10 atoms, spin-polarised): from 8 s (196 k-points, light settings) to 15 s (512 k-points) on 16 vCPUs (AMD EPYC), summing to 44 s.", "r²SCAN relaxation (5 atoms, 324 k-points, spin-polarised, 6 steps): 23 s on 4 vCPUs (AMD EPYC).", "r²SCAN single point with band energies (5 atoms, 400 k-points, bands at 198 k-points): 11 s on 4 vCPUs (AMD EPYC).", "Together these used 23 vCPU-minutes."]}}